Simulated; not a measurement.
{"formula": "TiS3", "space_group": "P2_1/m", "property": "the gap in a hybrid made for molecules, with unscreened exchange at long range", "method": {"name": "a long-range corrected hybrid, starting from the crystal as relaxed in r²SCAN+rVV10", "program": "dft", "settings": {"hybrid": "CAM-B3LYP"}, "run_in": "CAM-B3LYP", "as_run": ["The DFT code calculated the crystal as relaxed in r²SCAN+rVV10, with no atom moved, in CAM-B3LYP, which has 19% exact exchange at short range and 65% at long range, with parameters fitted to molecules."], "in_general": "CAM-B3LYP (Yanai et al., 2004) and LC-ωPBE (Vydrov and Scuseria, 2006) lack a crystal's screening. Spin–orbit coupling and zero-point motion are left out. Allowing for those, in our tests CAM-B3LYP's gaps were 1 to 3 eV too wide in semiconductors and main-group oxides, and LC-ωPBE's 4 to 5, reaching 5 and 7 with partly filled d shells. CAM-B3LYP was within about 1 eV in alkali halides and alkaline-earth fluorides. The DFT code gives the levels and the moments. Our own scripts find the band edges, taking levels between the k-mesh's points from a like hybrid of shorter range."}, "notes": ["The DFT code calculated the crystal as relaxed in r²SCAN+rVV10, with no atom moved, in CAM-B3LYP, which has 19% exact exchange at short range and 65% at long range, with parameters fitted to molecules."], "values": {"band_gap_by_CAM-B3LYP_in_eV": 3.88}, "structure": {"cell": {"a": 4.996, "b": 3.402, "c": 8.818, "beta": 97.44}, "sites": [["Ti", "2e", 0.2155, 0.25, 0.3476], ["S", "2e", 0.0293, 0.25, 0.822], ["S", "2e", 0.6227, 0.25, 0.8254], ["S", "2e", 0.7381, 0.25, 0.4498]], "relaxed_in": "r²SCAN+rVV10", "starting_structure": "a measured one from the Crystallography Open Database"}, "notes_on_the_results": {"notes": ["Band gap (CAM-B3LYP): 3.88 eV, indirect, from Γ to the zone-boundary point k = (0, 0, 0.5). The least direct gap is 3.91 eV, at the zone-boundary point k = (0, 0, 0.5). r²SCAN+rVV10's own gap is 0.48 eV, and its least direct gap is 0.51 eV. Here k is in the reciprocal axes of the conventional cell."]}, "run_times": {"this_calculation": ["CAM-B3LYP single point (8 atoms, 120 k-points): 31 s on 16 vCPUs (AMD EPYC).", "The DFT code, double-range-separated hybrid single point with band energies (8 atoms, 120 k-points, bands at 2 k-points): 98 s on 16 vCPUs (Intel Xeon).", "Together these used 34 vCPU-minutes."]}}